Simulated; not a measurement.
{"series": "The resistivity of foreign atoms on the Ca site of CaSi2", "what_changes": "the foreign element", "about": "These values are gathered from the members' own records, and the series may have further members that aren't given here. A pair of members is compared in the methods that have both. The methods disagree on it if two put it in opposite orders, each by more than any stated margin, and it's otherwise too close to tell if one is within that margin. Signs are counted likewise. A percentage is null where the mean size is within the margin. Agreement between methods doesn't show that they're right.", "quantities": [{"quantity": "the added resistivity in the dilute limit, in µΩ·cm per at.%, as a mean over directions", "methods_and_checks": ["The cold residual resistivity of a lone relaxed defect, by plane-wave PAW DFT, with no spin–orbit coupling. This method passed its lab check on elemental metals. The main method differed from the measured residual resistivities of 67 solutes and vacancies, in 12 elemental metals, by 30% on average, where our limit for passing is 35%. The 6 vacancies were off by a factor of 1.6 on average (5 too high), and the 12 solutes in cobalt by a factor of 1.6 on average (11 too low). The worst was a magnetic solute, too low by a factor of 4.9 in r²SCAN, but within a quarter in three other functionals. The main method differed from 6 less certain values, among them Ru's only two, by a factor of 2.3 on average. We found no measurement for Rh, Ir or a compound."], "members": [{"member": "C begun on the Ca site, with a host atom displaced", "note": "A host atom has moved 1.13 Å from its site, so the name says only how the defect began, and the method is less reliable for it.", "r²SCAN": 122.0, "PBEsol": 95.5, "RPBE": 117.0, "LAK": 151.0}, {"member": "N in a hole 4.0 Å from a vacancy on the Ca site", "note": "A host atom has moved 0.73 Å from its site, so the method is less reliable for it. In r²SCAN it lies 0.7 eV above two separate defects, N between the sites and a vacancy on the Ca site, so it's probably only metastable against parting into those.", "r²SCAN": 67.9, "PBEsol": 53.0, "RPBE": 61.7, "LAK": 83.7}, {"member": "O in a hole 2.5 Å from a vacancy on the Ca site", "note": "In r²SCAN it lies 0.4 eV above two separate defects, O between the sites and a vacancy on the Ca site, so it's probably only metastable against parting into those.", "r²SCAN": 71.5, "PBEsol": 55.3, "RPBE": 64.1, "LAK": 88.4}, {"member": "Cl bound to a vacancy on the Ca site", "r²SCAN": 72.3, "PBEsol": 56.1, "RPBE": 66.4, "LAK": 89.9}], "agreement": {"margin": 0.1, "all methods": {"on_each_member's_sign": {"agree": 4, "disagree": 0}, "on_each_pair's_order": {"agree": 6, "disagree": 0}}, "PBEsol against r²SCAN": {"on_each_member's_sign": {"agree": 4, "disagree": 0}, "on_each_pair's_order": {"agree": 6, "disagree": 0}, "mean_difference": -18.5, "mean_absolute_difference_as_percent_of_the_mean_size": 22.1, "mean_absolute_difference_in_changes_between_members_as_percent_of_their_mean_size": 21.3}, "RPBE against r²SCAN": {"on_each_member's_sign": {"agree": 4, "disagree": 0}, "on_each_pair's_order": {"agree": 6, "disagree": 0}, "mean_difference": -6.12, "mean_absolute_difference_as_percent_of_the_mean_size": 7.3, "mean_absolute_difference_in_changes_between_members_as_percent_of_their_mean_size": 4.6}, "LAK against r²SCAN": {"on_each_member's_sign": {"agree": 4, "disagree": 0}, "on_each_pair's_order": {"agree": 6, "disagree": 0}, "mean_difference": 19.8, "mean_absolute_difference_as_percent_of_the_mean_size": 23.8, "mean_absolute_difference_in_changes_between_members_as_percent_of_their_mean_size": 24.7}}}]}